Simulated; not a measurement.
{"step": "MoO2(NH3)Br* → MoO2(NH3)* + Br*", "face": "β-Mo₂N(001)", "about": "Part of a network of reactions for the thermal atomic layer deposition of Mo2N on itself. The slab was cut from the crystal at rev-vdW-DF2's lattice (a = 4.244, c = 7.987 Å), and is 10.3 Å thick, with its lowest 67% of atoms held and Mo and N outermost. In rev-vdW-DF2 it had the lowest surface energy of 12 endings with the film's own formula, of 8 low-index faces that aren't polar, each in its smallest cell. In rev-vdW-DF2's tests of this slab with Cl, CO and an adatom, a finer k-mesh than the energies' moved an energy of adsorption by up to 0.03 eV (1.3%), a wider cell (where the site was the same) by 0.01 eV (0.4%), and more held layers by 0.01 eV (0.6%), where the percentages are of those energies' mean size. In rev-vdW-DF2 3.5% of the bulk crystal's phonon modes are imaginary, down to 125i cm⁻¹, so it may distort, though this slab didn't. By that functional's static energies this ending would take up more N wherever the film is stable, so a lone fragment here binds to a face that would probably be partly covered. Vibrations are taken on a rigid slab, so by the reduced mass the stretch of a bond to one of its N, other than H's, can be a quarter or more too low. The film is taken to be this form of the crystal, though it may grow in another, or be amorphous.", "method": "Plane-wave PAW DFT in our DFT code. rev-vdW-DF2 made the structures and vibrations, from starts that learned potentials proposed, and r²SCAN+rVV10, optB88-vdW and RPBE are single points on those structures. optB88-vdW is close kin to rev-vdW-DF2, so their agreement shows little, and RPBE has no dispersion, so it binds large fragments too weakly. A star marks what is adsorbed. Each fragment is alone in its cell on a clean face, where a film that grows is crowded and rough. Energies are electronic, with no zero-point energy unless they say so. The slab is Mo72N36, with its lowest 72 atoms held, in a cell of 1.08 nm² by 27.5 Å, with a dipole correction. Its k-mesh is 2×2 shifted for structures and 3×3 shifted for energies, which are extrapolated from a Gaussian smearing of 0.2 eV. Each energy had a search for lower electronic states. rev-vdW-DF2's also tested for a magnet, and the other methods have spin only where it found one. Wavenumbers are with the slab held still, so by the reduced mass the stretch of a bond to one of its atoms is too low, by up to about half where that atom is much the lighter. Reactants and products are each at their lowest found, and apart, from runs that aren't among those timed here. Atoms count as bonded within 1.22 times the sum of their covalent radii plus 0.1 Å, and hollows of different stacking aren't told apart.", "search": "The learned potential PET-MAD began 18 scans and 40 guesses with the bonds half made, and refined the lowest, which it also tried at 24 other places. Another learned potential climbed from 32 copies of the lowest tops. DFT tried 3 of the lowest paths, and a lower one may exist. Moves between sites and conformers are taken to be faster than the step. One calculator jumped between all these structures, which is the likely cause of any warning on its trajectory's energy.", "known_errors": ["Against 15 barriers of small molecules on Ru, Rh, Ir and NiAl, derived from measurements (three are those of functionals that match molecular beams, one of them RPBE), the mean absolute error was 0.41 eV (46% of the mean size) in rev-vdW-DF2, 0.50 (55%) in r²SCAN+rVV10, 0.35 (39%) in optB88-vdW and 0.16 (18%) in RPBE. On average rev-vdW-DF2 put the 7 from the gas 0.56 eV (77%) too low, the 5 splittings on the surface 0.29 eV (31%) too low and the 3 recombinations 0.28 eV (22%) too high. In rev-vdW-DF2, 29 differences between them of over 0.2 eV (0.87 on average) were 58% off, and 86% had the right sign. So rev-vdW-DF2 missed our pass mark (0.2 eV and 25%, with differences under 50% off and 85% right in sign). RPBE met it. Trends between faces are barely tested. No measured case had a halogen, a precursor or a large ligand, or was on Mo or a silicide.", "In all 26 whole reactions that were checked against tabulated enthalpies (of metal halides, carbonyls and RuO₄), all four methods put the way from the gaseous precursor to the film too far uphill, by a mean 1.6 to 1.9 eV a molecule (47% to 57% of the mean size). Their spread doesn't show this error, and how it's shared among the steps is unknown.", "A random 162 steps were searched again on PET-MAD alone, about three times as hard and from another seed. In rev-vdW-DF2 its top was over 0.1 eV lower (about 14% of a typical barrier) in 24, and that much higher in 11. Only 10 of the lower ones were converged saddles that lead to the products, and those were at most 0.5 eV lower.", "As a test of the program alone, VASP made r²SCAN+rVV10 single points on the same structures for 1099 steps of smaller fragments without spin. Its barriers differed from our DFT code's by a mean 0.004 eV (0.6% of their mean size), and by at most 0.03."], "outcome": "The top is a saddle that was converged on DFT's forces, with a negative curvature along its mode. DFT relaxations from its two sides gave the structures before and after it. Those could stop at 0.05 eV/Å, so either may be a shelf and no true minimum.", "top_above_the_reactants_eV": {"rev-vdW-DF2": 0.31, "r²SCAN+rVV10": 0.35, "optB88-vdW": 0.3, "RPBE": 0.36, "range": "0.06 eV, 18% of their mean size (0.05 eV without RPBE)"}, "reaction_energy_eV": {"rev-vdW-DF2": -0.53, "r²SCAN+rVV10": -0.55, "optB88-vdW": -0.47, "RPBE": -0.43, "range": "0.12 eV, 24% of their mean size (0.08 eV without RPBE)", "signs": "agree"}, "rates": {"about": "By transition-state theory, at kT/h over the highest in free energy of the top and the two sides, with no tunnelling, diffusion or count of equivalent paths. Where two fragments meet, a constant is per site, and is to be multiplied by both coverages. The adsorbate's atoms vibrate harmonically on a rigid slab, with imaginary modes and those under 50 cm⁻¹ raised to that, which understates the entropy of what is loosely bound.", "°C": [200, 300, 400], "forward": {"rev-vdW-DF2_zero_point_change_to_the_top_eV": -0.01, "rev-vdW-DF2_prefactor_over_the_top_at_300_°C_per_s": "2.5e+12", "log10_rate_constant_per_s": {"rev-vdW-DF2": [9.2, 9.8, 10.2], "r²SCAN+rVV10": [8.8, 9.5, 9.9], "optB88-vdW": [9.3, 9.8, 10.2], "RPBE": [8.7, 9.3, 9.8], "range": [0.6, 0.5, 0.4], "range_without_RPBE": [0.5, 0.3, 0.3]}}, "backward": {"rev-vdW-DF2_zero_point_change_to_the_top_eV": 0.0, "rev-vdW-DF2_prefactor_over_the_top_at_300_°C_per_s": "2.8e+11", "log10_rate_constant_per_s": {"rev-vdW-DF2": [2.5, 4.0, 5.1], "r²SCAN+rVV10": [1.9, 3.5, 4.7], "optB88-vdW": [3.2, 4.6, 5.6], "RPBE": [3.0, 4.5, 5.5], "range": [1.3, 1.1, 0.9], "range_without_RPBE": [1.3, 1.1, 0.9]}}}, "in_rev-vdW-DF2": {"apart": {"MoO2(NH3)Br*": "Mo to 4 Mo; Br to 1 Mo; O to 1 Mo (×2)", "MoO2(NH3)*": "Mo to 4 Mo; O to 1 Mo (×2)", "Br*": "Br to 4 Mo"}, "along_the_path": {"before": {"eV_against_the_top_on_the_structures_mesh": -0.26, "parting_Mo1–Br2_Å": 2.66, "bonded": "Mo to 4 Mo; Br to 1 Mo; O to 1 Mo (×2)"}, "top": {"eV_against_the_top_on_the_structures_mesh": 0.0, "parting_Mo1–Br2_Å": 3.33, "bonded": "Mo to 4 Mo; Br to 2 Mo; O to 1 Mo (×2)"}, "after": {"eV_against_the_top_on_the_structures_mesh": -0.02, "parting_Mo1–Br2_Å": 3.75, "bonded": "Mo to 4 Mo; Br to 2 Mo; O to 1 Mo (×2)"}}, "at_the_top": {"bonds_to_the_slab_Å": {"Mo1–Mo(s)": [2.75, 2.81, 2.93, 3.0], "Br2–Mo(s)": [2.66, 2.99], "O7–Mo(s)": [2.04], "O8–Mo(s)": [1.99]}, "own_bonds_Å": {"Mo1–N3": 2.27, "N3–H4": 1.03, "N3–H5": 1.03, "N3–H6": 1.03, "Mo1–O7": 1.81, "Mo1–O8": 1.84}, "bader_charge_e": -1.07, "bader_charges_e": {"Mo1": 1.34, "Br2": -0.57, "N3": -1.1, "H4": 0.38, "H5": 0.39, "H6": 0.41, "O7": -0.94, "O8": -0.97}, "work_function_eV": {"clean": 4.15, "with_it": 3.63}, "d_band_centre_of_the_bonded_atoms_when_clean_eV": -0.31, "largest_move_of_a_slab_atom_Å": 0.24, "wavenumbers_cm-1": "43i 60 94 107 113 137 141 155 194 222 301 371 401 446 589 615 689 727 1207 1561 1574 3271 3360 3392", "structure_Å": "Mo1 0.00 0.00 1.77; Br2 2.59 2.07 2.07; N3 -0.66 1.87 2.87; H4 -0.30 1.88 3.84; H5 -1.68 1.94 2.91; H6 -0.32 2.72 2.40; O7 -1.41 -1.12 1.84; O8 1.40 -1.19 1.80; Mo(s) 1.47 1.60 -0.30; Mo(s) -1.53 -1.30 -0.20; Mo(s) 1.38 -1.37 -0.18; Mo(s) -1.43 1.57 -0.26; Mo(s) 4.45 1.68 -0.25"}}, "run_times": ["a search for a fragment's poses with the learned potential PET-MAD (116 atoms): 1,673 s on 16 vCPUs (Intel Xeon).", "a search for a step's saddles with the learned potential PET-MAD (116 atoms): 911 s on 16 vCPUs (Intel Xeon).", "rev-vdW-DF2 search for a saddle and its ends in our DFT code, with the learned potential PET-MAD choosing the steps, 2 runs (116 atoms): 631 to 2,474 s each on 16 vCPUs (AMD EPYC, Intel Xeon).", "rev-vdW-DF2 relaxation of a slab in our DFT code (108 atoms): 56 s on 16 vCPUs (AMD EPYC).", "rev-vdW-DF2 single point on a slab in our DFT code, with a search for lower electronic states, 3 runs (108 to 116 atoms): 31 to 1,487 s each on 16 vCPUs (AMD EPYC, Intel Xeon).", "r²SCAN+rVV10 single point on a slab in our DFT code, with a search for lower electronic states, 2 runs (108 to 116 atoms): 227 to 466 s each on 16 vCPUs (AMD EPYC, Intel Xeon).", "optB88-vdW single point on a slab in our DFT code, with a search for lower electronic states, 2 runs (108 to 116 atoms): 86 to 95 s each on 16 vCPUs (AMD EPYC, Intel Xeon).", "RPBE single point on a slab in our DFT code, with a search for lower electronic states, 2 runs (108 to 116 atoms): 122 to 221 s each on 16 vCPUs (Intel Xeon).", "searches for saddles and their ends with a learned potential, and not DFT (116 atoms): 22 s on one shared H100.", "rev-vdW-DF2 force constants of an adsorbate by finite differences in our DFT code, 2 runs (116 atoms): 674 to 986 s each on 16 vCPUs (AMD EPYC)."]}